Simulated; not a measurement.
{"formula": "Na2Ba2SrAl4F20", "space_group": "P2_1/c", "property": "elastic stiffness", "method": {"name": "r²SCAN, from the stresses under strains of about 1% with the atoms relaxed, at 0 K", "program": "dft", "known_error": "In our tests of r²SCAN on semiconductors and insulators without moments, the bulk modulus was typically 6% from the measured one (167 crystals), and the shear modulus 4%, mostly too high (57)."}, "notes": ["The constants are the independent ones, in Voigt's notation, with x along a and y in the plane of a and b.", "The first three moduli are a polycrystal's, as Hill's means of Reuss's and Voigt's bounds, and they give the sound speeds and the Debye temperature. The hydrostatic bulk modulus is a single crystal's, in the limit of zero pressure. The minimum conductivity is Cahill's estimate of what vibrations alone would carry in the same solid fully disordered, at high temperature, and isn't the crystal's.", "An elastically stable crystal can still have unstable vibrations.", "The remaining notes are on the crystal's structure and ground state.", "The gap of a halide in r²SCAN is typically 25 to 35% too narrow, by our tests."], "structure": {"cell": {"a": 5.233, "b": 20.233, "c": 8.735, "beta": 126.23}, "sites": [["Na", "4e", 0.2291, 0.0901, 0.7338], ["Ba", "4e", 0.0264, 0.2223, 0.0071], ["Sr", "2a", 0, 0, 0], ["Al", "4e", 0.2983, 0.6012, 0.2851], ["Al", "4e", 0.4787, 0.6374, 0.961], ["F", "4e", 0.0983, 0.6762, 0.8404], ["F", "4e", 0.121, 0.0995, 0.423], ["F", "4e", 0.184, 0.6043, 0.4421], ["F", "4e", 0.3088, 0.6891, 0.2791], ["F", "4e", 0.3082, 0.5136, 0.2998], ["F", "4e", 0.2888, 0.1021, 0.0153], ["F", "4e", 0.3119, 0.5672, 0.8066], ["F", "4e", 0.3413, 0.2067, 0.3827], ["F", "4e", 0.42, 0.5959, 0.1247], ["F", "4e", 0.4605, 0.1775, 0.6996]], "relaxed_in": "r²SCAN", "starting_structure": "a calculated one from the Materials Project"}, "values": {"bulk_modulus_GPa": 67.4, "shear_modulus_GPa": 30.0, "young_modulus_GPa": 78.3, "poisson_ratio": 0.31, "elastically_stable": true, "elastic_constants_GPa": {"C11": 107, "C12": 45.6, "C13": 40.4, "C22": 116, "C23": 42.2, "C33": 128, "C44": 32.9, "C55": 21.6, "C66": 25.4, "C15": 3.4, "C25": -1.8, "C35": 0.2, "C46": 1.3}, "density_g_per_cm3": 3.99, "hydrostatic_bulk_modulus_GPa": 67.2, "bulk_modulus_bounds_GPa": [67.2, 67.5], "shear_modulus_bounds_GPa": [29.1, 30.8], "universal_anisotropy_index": 0.3, "bulk_over_shear_modulus": 2.25, "young_moduli_along_x_y_z_GPa": [83.5, 90.6, 106], "linear_compressibilities_along_x_y_z_per_TPa": [5.63, 4.77, 4.47], "longitudinal_sound_speed_km_per_s": 5.19, "transverse_sound_speed_km_per_s": 2.74, "mean_sound_speed_km_per_s": 3.06, "debye_temperature_K": 389, "minimum_lattice_thermal_conductivity_W_per_m_K": 1.1}, "measured": ["Measured on Na2SrBa2Al4F20 (bøgvadite): density 3.85 g/cm³ (single crystal, specific gravity).", "Measured on Na2SrBa2Al4F20 (bøgvadite): density 3.898 g/cm³ (single crystal, X-ray cell)."], "ground_state": {"method": "r²SCAN", "program": "dft", "energy_above_hull_meV_per_atom": 1, "magnetic_order": "none"}, "run_times": {"this_property": ["r²SCAN relaxation in a fixed cell for the elastic constants, 9 runs (58 atoms, 24 k-points): from 26 s (5 steps) to 75 s (6 steps) on 16 vCPUs, summing to 8.4 min."]}}